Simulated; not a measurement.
{"formula": "EuZnGeS4", "space_group": "Fddd", "property": "the gap and the moments in HISS, a hybrid with two range separations", "method": {"name": "a middle-range hybrid, starting from the crystal as relaxed in r²SCAN", "program": "our DFT code", "run_in": "HISS", "in_general": "HISS has exact exchange only at middle range (Lucero et al., 2012). Spin–orbit coupling and zero-point motion are left out. Allowing for those, in our tests it usually beat HSE06 in main-group semiconductors above 1.5 eV (tetrahedral ones mostly within 0.3), copper and silver halides, and wide-gap ionic crystals, though there it stays too narrow. Narrower gaps were too wide, and transition-metal oxides' by up to 3 eV. Our DFT code gives the levels and the moments, and our own scripts find the band edges among them.", "caveats": ["The ground state's runs didn't search the filling of the open d or f shell, so a state of lower energy, perhaps with a gap, may have been missed.", "With divalent europium a hybrid's gap can depend on the code. In HSE06, on the same structures of 18 such crystals, VASP's gap was 6 to about 75% narrower than that of our DFT code, with a median of 13%. The difference was mostly about 0.2 eV, so it matters most in narrow gaps. Our DFT code is probably nearer to HSE06's own result, since its all-electron and PAW gaps agreed within 3% in three such crystals, though no independent code has confirmed that.", "The authors of HISS fitted its three parameters partly to the band gaps of a small set of solids, and this crystal may have been among them.", "Its measured Zn–S and Ge–S bonds are about equally long, so Zn and Ge are probably mixed in the real crystal. Here they are ordered."]}, "notes": ["Our DFT code calculated the crystal as relaxed in r²SCAN, with no atom moved and in its magnetic order, in HISS, which has exact exchange only at middle range, on PBE: at most 36%, where two electrons are 0.8 Å apart, and none where they meet or are far apart."], "values": {"band_gap_by_HISS_in_eV": 1.27, "excess_of_the_least_direct_gap_over_the_band_gap_by_HISS_in_eV": 0.06}, "structure": {"origin_choice": 2, "cell": {"a": 12.191, "b": 20.428, "c": 20.531}, "sites": [["Eu", "8a", 0.125, 0.125, 0.125], ["Eu", "8b", 0.125, 0.125, 0.625], ["Eu", "16g", 0.125, 0.125, 0.3695], ["Zn", "32h", 0.0873, 0.2958, 0.2467], ["Ge", "32h", 0.1304, 0.2598, 0.7526], ["S", "32h", 0.0086, -0.0012, 0.9115], ["S", "32h", 0.0053, 0.2505, 0.6684], ["S", "32h", 0.0094, 0.344, 0.4998], ["S", "32h", 0.0176, 0.0795, 0.751]], "relaxed_in": "r²SCAN", "starting_structure": "a measured one from the Crystallography Open Database"}, "notes_on_the_results": {"notes": ["Band gap (HISS): 1.27 eV, from the top of the valence bands at Γ in the minority spin to the bottom of the conduction bands at Γ in the other. The least direct gap within one spin is 1.33 eV, at Γ. With divalent europium the gap in other hybrids depends on the code: VASP's is usually narrower than our DFT code's.", "Band gap (r²SCAN): none, or under 0.05 eV, as the valence and conduction bands touch or nearly do. The density of states at the Fermi level, averaged over about 0.1 eV, is 0.43 per eV per atom. Its spin polarisation is 19%, in favour of the majority spin. But r²SCAN puts europium's filled 4f states too high, which often closes a gap, and makes what is said of the two spins unreliable. The electrons here nearly fill whole bands, so the real crystal may well be a semiconductor.", "Moments in HISS: Eu1 6.92 (6.77 before), Eu2 6.91 (6.83 before), Eu3 6.91 (6.79 before) μB, with a net moment of 3.50 μB per formula unit."]}, "run_times": {"this_calculation": ["Our DFT code, HISS single point with band energies, 2 runs (56 atoms, 4 k-points, spin-polarised): 21 min (bands at 2 k-points) and 27 min (bands at 3 k-points) on 32 vCPUs (Intel Xeon)."]}}